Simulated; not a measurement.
{"formula": "BaCaMgSe3", "space_group": "Cmcm", "property": "effective masses", "method": {"name": "r²SCAN+rVV10 without spin–orbit coupling or phonons, as the bare bands' conductivity masses, averaged over each edge's carriers at 300 K", "program": "The DFT code and BoltzTraP2 26.3.1", "known_error": "In our tests against HSE06 with spin–orbit coupling, r²SCAN's mean masses were 8% off for the electrons of 12 semiconductors and 13% off for the holes of nine, which were mostly too light."}, "notes": ["A carrier's mass is the harmonic mean over directions.", "The distance to the next band is the least at one k-point, among the states within 0.1 eV of the edge.", "Coordinates of k are in the reciprocal axes of the conventional cell.", "The remaining notes are on the crystal's structure and ground state.", "The gap in r²SCAN+rVV10 is typically 20 to 30% too narrow, by our tests."], "structure": {"cell": {"a": 4.317, "b": 14.26, "c": 10.95}, "sites": [["Ba", "4c", 0, 0.2504, 0.25], ["Ca", "4a", 0, 0, 0], ["Mg", "4c", 0, 0.5292, 0.25], ["Se", "4c", 0, 0.927, 0.25], ["Se", "8f", 0, 0.3648, 0.5659]], "relaxed_in": "r²SCAN+rVV10", "starting_structure": "a calculated one from the Open Quantum Materials Database"}, "values": {"electron_mass_mₑ": 0.47, "electron_masses_by_direction_mₑ": {"along a": 0.32, "along b": 0.55, "along c": 0.73}, "electron_density_of_states_mass_mₑ": 0.5, "effective_density_of_conduction_states_at_300_K_per_cm3": 8.8e+18, "conduction_bottom_at": "zone-boundary point k = (0, 1, 0)", "distance_to_the_next_conduction_band_eV": 0.54, "hole_mass_mₑ": 0.96, "hole_masses_by_direction_mₑ": {"along c": 0.44, "along a": 1.6, "along b": 4.2}, "hole_density_of_states_mass_mₑ": 1.3, "effective_density_of_valence_states_at_300_K_per_cm3": 3.9e+19, "valence_top_at": "Γ", "distance_to_the_next_valence_band_eV": 0.03}, "ground_state": {"method": "r²SCAN+rVV10", "program": "dft", "energy_above_hull_meV_per_atom": 49, "magnetic_order": "none"}, "run_times": {"this_property": ["r²SCAN+rVV10 single point with band energies, 6 runs (12 atoms, 48 k-points): from 11 s (bands at 42 k-points) to 21 s (bands at 320 k-points) on 16 vCPUs (AMD EPYC), summing to 93 s.", "BoltzTraP2, band interpolation and Boltzmann transport (12 atoms, 7 bands, 481 irreducible k-points): 16 s on 4 vCPUs (AMD EPYC).", "Together these used 26 vCPU-minutes."]}}